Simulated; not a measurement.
{"formula": "TbMnO3", "space_group": "Pnma", "property": "relaxed structure and formation energy", "method": {"name": "r²SCAN+U (U = 1.7 eV on Mn)", "program": "our DFT code", "known_error": "On oxides and halides with a U in our tests, it missed measured formation enthalpies by 0.03 eV per atom and volumes by 1% on average. Its competing phases and elements may have used any of our builds. Put on one zero, their energies agreed within 0.13 meV per atom in nine of ten, but about one magnetic run in fifty ended in another state."}, "notes": ["A learned potential took the relaxation's first steps, and DFT finished it. No distortion of lower symmetry was looked for, except any that an order of spins or orbitals brings, so the crystal may be unstable against one.", "The hull is built from a list of measured and predicted phases of these elements, in the same method. Most of those were relaxed by a learned potential and then loosely by DFT, which in a few left the potential's cell as it was.", "The energies of the metals with a U, and of O₂, F₂ and Cl₂, each have a shift that is fitted to measured formation enthalpies.", "A label such as O1 counts that element's sites, in the structure's order.", "The formation energy is relative to hcp Tb (taken without spin, though weak 5d moments would lower that metal by about 20 meV per atom in r²SCAN with 4f frozen), Mn's fitted energy and O₂'s fitted energy.", "Tb is calculated as trivalent, with its 4f electrons held in the core, so their moment and levels are left out. Its PAW file is pslibrary's, regenerated with an added f projector that was set by agreement with VASP.", "Holding 4f in the core leaves false steps in formation energy from one lanthanide to the next. In our tests against measurement, and relative to La₂O₃, the sesquioxides in plain r²SCAN are bound too weakly by 0.4 eV for each Pr, 0.25 for Nd and 0.1 for Sm, and too strongly by up to 0.1 for Tb to Er and 0.2 for Tm. Gd's and Lu's, with 4f in the valence, are 0.15 and 0.2 too weak on that scale. The steps are smaller in alloys. The energy above the hull mostly cancels these steps. A frozen 4f shell overstates the lanthanides' contraction. In our r²SCAN tests against measured cells, insulators' volumes were typically 2% too large with Pr or Nd and 1 to 2% too small with Dy to Tm, against 0.5% too large with Y, La or Lu. Tb's filled 4f level can really lie above the anions' bands, and narrow the gap greatly. Tb₂O₃'s measured optical gap is 3.8 eV (quoted by Gillen et al., arXiv:1208.0503), while in our test HSE06 gave 5.1 with Tb's 4f shell frozen.", "In our tests on oxides, the gap in r²SCAN with a U missed measured ones by 0.5 eV on average, and was about as often too wide as too narrow.", "r²SCAN+U can choose the wrong magnetic order, or give one to a crystal that really has none."], "caution": "Some of these results are doubtful; see the notes after them.", "structure": {"cell": {"a": 5.844, "b": 7.405, "c": 5.286}, "sites": [["Tb", "4c", 0.0831, 0.25, 0.4817], ["Mn", "4a", 0, 0, 0], ["O", "4c", 0.4632, 0.25, 0.6119], ["O", "8d", 0.1743, 0.5534, 0.7029]], "relaxed_in": "r²SCAN+U (U = 1.7 eV on Mn)", "before_relaxation": {"source": "a measured one from the Crystallography Open Database", "space_group": "Pnma", "cell": {"a": 5.856, "b": 7.401, "c": 5.302}, "sites": [["Tb", "4c", 0.081, 0.25, 0.4836], ["Mn", "4a", 0, 0, 0], ["O", "4c", 0.4694, 0.25, 0.6083], ["O", "8d", 0.1733, 0.5523, 0.7085]]}}, "values": {"formation_energy_eV_per_atom": -3.058, "energy_above_hull_meV_per_atom": 0, "band_gap_eV": 0.51, "gap_is_direct": true, "least_direct_gap_eV": 0.51, "density_g_per_cm3": 7.6, "volume_Å3_per_atom": 11.44, "magnetic_order_without_4f_moments": "ferromagnetic", "kind_of_order_is_decided_in_this_method": true, "net_moment_without_4f_moments_μB_per_formula_unit": 4.0, "dimensions_of_bonding": 3, "is_polar": false, "nearest_neighbours_Å": {"Mn–O": 1.91, "Tb–O": 2.26}, "neighbours": {"Tb": "8 O at 2.26 to 2.59 Å [1 more O at 3.22 Å]", "Mn": "6 O (2 at 1.91, 2 at 1.96 and 2 at 2.22 Å) [MnO₆ octahedron, uneven bonds, angles 86 to 94°]", "O1": "2 Mn at 1.96 Å (142° apart) and 2 Tb at 2.26 and 2.33 Å", "O2": "2 Mn at 1.91 and 2.22 Å and 3 Tb (1 at 2.31, 1 at 2.51 and 1 at 2.59 Å)"}, "shortest_distances_of_other_pairs_Å": {"Tb–Mn": 3.06, "Mn–Mn": 3.7, "Tb–Tb": 3.81}, "lowest_mixture_of_other_formulas": [{"formula": "Tb2O3", "space_group": "Ia-3", "share_of_atoms": 0.4, "formation_energy_eV_per_atom": -3.96, "structure_is_from": "the Materials Project"}, {"formula": "TbMn2O5", "space_group": "Pbam", "share_of_atoms": 0.32, "formation_energy_eV_per_atom": -2.686, "structure_is_from": "the Materials Project"}, {"formula": "Mn3O4", "space_group": "I4_1/amd", "share_of_atoms": 0.28, "formation_energy_eV_per_atom": -2.061}], "energy_above_that_mixture_meV_per_atom": -37}, "measured": ["Measured at an unlisted temperature: a = 5.856 Å, b = 7.401 Å and c = 5.302 Å (Blasco et al., Physical Review B 62, 5609, 2000; COD 1525688). The relaxed volume is 0.5% smaller. In the measured cell, the relaxed fractional coordinates put every atom within 0.05 Å of its measured place.", "The measured magnetic order is antiferromagnetic, with Mn in a cycloid and Tb ordered too, at 2 K, by neutron diffraction, on a powder (Prokhnenko et al., arXiv:0909.5082, 2009).", "The measured magnetic order of its Tb atoms is antiferromagnetic, at low temperature (quoted by Kumar et al., arXiv:1004.1616, 2010). The calculation holds the 4f electrons of Tb in the core, and so leaves out their moments.", "The measured ordered moment of its Mn atoms is 3.95 μB, the largest moment in an elliptical cycloid, at 12 K, by neutron diffraction, on a powder (Prokhnenko et al., arXiv:0909.5082, 2009).", "The measured Néel temperature of its Mn atoms is 42 K, by magnetisation, on a single crystal (Prokhnenko et al., arXiv:0909.5082, 2009).", "The measured direction of the moments of its Mn atoms is in the plane of the 5.9 Å and 7.4 Å axes, in a cycloid, at 12 K, by neutron diffraction, on a powder (Prokhnenko et al., arXiv:0909.5082, 2009).", "The measured electronic permittivity is 5.07, along a, at 5 K and 300 K, by infrared reflectivity, on a single crystal (Schleck et al., arXiv:1007.4578, 2010). In this crystal's measurements the axes have been renamed where needed, so that they should be the calculated cell's. The papers may name them otherwise.", "The measured electronic permittivity is 5.37, along b, at 5 K and 300 K, by infrared reflectivity, on a single crystal (Schleck et al., arXiv:1007.4578, 2010). In this crystal's measurements the axes have been renamed where needed, so that they should be the calculated cell's. The papers may name them otherwise.", "The measured electronic permittivity is 5.73, along c, at 5 K and 300 K, by infrared reflectivity, on a single crystal (Schleck et al., arXiv:1007.4578, 2010). In this crystal's measurements the axes have been renamed where needed, so that they should be the calculated cell's. The papers may name them otherwise.", "The measured spontaneous polarisation is about 0.08 μC/cm², along b (quoted by Bridges et al., arXiv:0708.1526, 2007). In this crystal's measurements the axes have been renamed where needed, so that they should be the calculated cell's. The papers may name them otherwise.", "A real order can be non-collinear, or repeat over a longer distance than any of the few arrangements that are calculated.", "An ordered moment that is measured by neutrons includes the orbital part, and in an antiferromagnet is lowered by zero-point fluctuations of the spins, while a calculated one is the spin within a sphere.", "Measured: smallest direct gap 1.7 eV (single crystal, 295 K, ellipsometry).", "Measured: volume 11.49 Å³/atom (diffraction)."], "notes_on_the_results": {"notes": ["Through its 8 O, Tb shares faces with 2 Mn, edges with 4 Tb and 4 Mn, and corners with 6 Tb and 2 Mn. Through its 6 O, Mn shares faces with 2 Tb, edges with 4 Tb, and corners with 2 Tb and 6 Mn (Mn–O–Mn 142 to 145°).", "Another structure of this formula, one built by analogy with a form of YMnO₃, in space group P6_3cm, lies 7 meV per atom above the crystal.", "The gap depends on the magnetic order: on the k-points of the final runs in r²SCAN+U, an order with opposed spins at +4.1 meV per Mn has a gap about 0.9 eV wider than the given order's.", "Occupations of the d shells' natural orbitals, out of 1 for each spin, with U = 1.7 eV on Mn: Mn, majority 1.00 × 2, 0.99, 0.96, 0.50 and minority 0.24, 0.14, 0.09, 0.08, 0.06.", "The electrons with a U may settle in several states, and this is the lowest that a search found in this cell.", "The band gap is direct, at a point near k = (0, 0, 0.2). Both edges of the gap belong to the majority spin. Here k is in the reciprocal axes of the conventional cell."]}, "run_times": {"relaxation_and_ground_state": ["Our DFT code, r²SCAN+U single point, 7 runs (20 atoms, spin-polarised): from 10 s (24 k-points, light settings) to 32 s (54 k-points) on 4 vCPUs (AMD EPYC), summing to 2.2 min.", "Our DFT code, r²SCAN+U single point, 23 runs (spin-polarised): from 9 s (20 atoms, 72 k-points, light settings) to 70 s (80 atoms, 16 k-points, light settings) on 16 vCPUs, summing to 10 min.", "Our DFT code, r²SCAN+U search for the lowest filling of the orbitals, 2 runs (20 atoms, 18 k-points, spin-polarised, light settings): 13 to 17 s each on 4 vCPUs (AMD EPYC).", "Our DFT code, r²SCAN+U relaxation, 4 runs (spin-polarised): from 20 s (20 atoms, 90 k-points, 7 steps) to 1.8 min (40 atoms, 96 k-points, 5 steps) on 16 vCPUs (AMD EPYC), summing to 3.5 min.", "Our DFT code, r²SCAN+U single point with band energies, 3 runs (20 atoms, 192 k-points, spin-polarised): from 17 s (bands at 9 k-points) to 29 s (bands at 127 k-points) on 16 vCPUs (AMD EPYC), summing to 67 s.", "Together these used 4.2 vCPU-hours."]}}